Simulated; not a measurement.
{"formula": "Ni2AlP", "space_group": "P2_1/c", "property": "electric field gradients and quadrupole couplings", "method": {"name": "r²SCAN", "program": "our DFT code", "known_error": "In our tests on 74 crystals, 83 quadrupole couplings of various elements lay typically 10% from the measured ones, and within 25% four times in five, though small ones can be far off."}, "notes": ["The gradients are for atoms at rest. Vzz is the tensor's principal value of largest size. A coupling is the size of eQVzz/h, for the isotope's tabulated quadrupole moment Q (Stone, IAEA, INDC(NDS)-0833, 2021). A site's number counts its element's sites in the structure's order."], "caution": "Some of these results are doubtful; see the notes after them.", "structure": {"cell": {"a": 6.917, "b": 5.452, "c": 5.176, "beta": 90.87}, "sites": [["Ni", "4e", 0.0923, 0.1966, 0.4945], ["Ni", "4e", 0.3438, 0.6811, 0.0109], ["Al", "4e", 0.3802, 0.1237, 0.1852], ["P", "4e", 0.1368, 0.5657, 0.3178]], "relaxed_in": "r²SCAN", "starting_structure": "a calculated one from the Alexandria database"}, "values": {"sites": {"Ni1": {"Vzz_1e21_V_per_m2": -0.96, "asymmetry": 0.6, "isotope": "61Ni", "quadrupole_coupling_size_MHz": 3.77, "highest_NQR_line_MHz": 1.99}, "Ni2": {"Vzz_1e21_V_per_m2": -1.31, "asymmetry": 0.37, "isotope": "61Ni", "quadrupole_coupling_size_MHz": 5.12, "highest_NQR_line_MHz": 2.62}, "Al": {"Vzz_1e21_V_per_m2": 2.2, "asymmetry": 0.3, "Vzz_axis": "at 79° to its shortest bond (to Ni)", "isotope": "27Al", "quadrupole_coupling_size_MHz": 7.81, "highest_NQR_line_MHz": 2.3}, "P": {"Vzz_1e21_V_per_m2": -2.68, "asymmetry": 0.49}}}, "ground_state": {"method": "r²SCAN", "program": "our DFT code", "energy_above_hull_meV_per_atom": 48, "magnetic_order": "none"}, "notes_on_the_results": {"notes": ["By Löwdin's projections, Al's p orbital along the axis of Vzz holds 0.68 electrons, and the two across it 0.81 each on average. These counts move charge from anions to cations, so they compare only between sites with like neighbours, and to about 0.03 electron. In our tests an imbalance of under 0.2 electron followed the gradient poorly.", "The gradient at Ni1 and Ni2 is less sure than the known error says. In our repeats of gradients over 0.3 × 10²¹ V/m² that passed our other checks, our DFT code's and VASP's sizes differed by over a quarter at 17 of 48 sites of Ni and 12 of 44 of Ir, against 4% of all others.", "At Ni1, Ni2 and P, a coarser mesh of k-points may change the gradient by up to a quarter, or by 0.04 × 10²¹ V/m² where it is small."]}, "run_times": {"this_property": ["Our DFT code, r²SCAN single point with electric field gradients, 2 runs (16 atoms): 15 s (480 k-points) and 29 s (960 k-points) on 16 vCPUs (AMD EPYC).", "Our DFT code, r²SCAN single point (16 atoms, 480 k-points): 31 s on 16 vCPUs (AMD EPYC).", "Together these used 20 vCPU-minutes."]}}